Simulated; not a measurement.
{"formula": "Cs2Cu3SnF12", "space_group": "R-3m", "property": "effective masses", "method": {"name": "r²SCAN without spin–orbit coupling or phonons, as the bare bands' conductivity masses, averaged over each edge's carriers at 300 K", "program": "The DFT code and BoltzTraP2 26.3.1", "known_error": "We have no test on magnets or on bands as narrow as its electrons' and holes', whose masses depend strongly on the functional, and whose real carriers often hop as small polarons."}, "notes": ["A carrier's mass is the harmonic mean over directions.", "The distance to the next band is the least at one k-point, among the states within 0.1 eV of the edge.", "The masses are averaged over magnetic domains.", "A density-of-states mass is that of one band with both spins which would hold as many carriers.", "The moments are held in their order, which a real crystal may have lost at 300 K. Another order, even of nearly the same energy, can halve or double a heavy mass.", "Values are capped at 50 mₑ. A heavier mass is only rough, and the interpolation's noise can make it far too light.", "Coordinates of k are in the reciprocal axes of the conventional cell.", "The remaining notes are on the crystal's structure and ground state.", "r²SCAN can choose the wrong magnetic order, or give one to a crystal that really has none."], "caution": "Some of these results are doubtful; see the notes after them.", "values": {"electron_mass_mₑ": 3.9, "electron_masses_by_direction_mₑ": {"in the ab plane": 2.6, "along c": "over 50"}, "electron_density_of_states_mass_mₑ": 3.6, "effective_density_of_conduction_states_at_300_K_per_cm3": 1.7e+20, "conduction_bottom_at": "zone-boundary point k = (0, 0, 1.5)", "distance_to_the_next_conduction_band_of_its_spin_eV": 0.69, "distance_to_the_conduction_bottom_of_the_other_spin_eV": 0.48, "hole_mass_mₑ": 6.3, "hole_masses_by_direction_mₑ": {"in the ab plane": 9.5, "along c": 3.8}, "hole_density_of_states_mass_mₑ": 4.0, "effective_density_of_valence_states_at_300_K_per_cm3": 2e+20, "valence_top_at": "Γ", "distance_to_the_next_valence_band_of_its_spin_eV": 0.12, "distance_to_the_valence_top_of_the_other_spin_eV": 0.08}, "structure": {"cell": {"a": 7.103, "c": 20.447}, "sites": [["Cs", "6c", 0, 0, 0.3935], ["Cu", "9d", 0.5, 0, 0.5], ["Sn", "3a", 0, 0, 0], ["F", "18h", 0.13, 0.87, 0.1825], ["F", "18h", 0.1335, 0.8665, 0.9462]], "relaxed_in": "r²SCAN", "starting_structure": "a calculated one from the Materials Project"}, "ground_state": {"method": "r²SCAN", "program": "dft", "energy_above_hull_meV_per_atom": 0, "magnetic_order": "ferrimagnetic", "kind_of_order_is_decided_in_this_method": false}, "notes_on_the_results": {"notes": ["Electrons, whose edge lies at the zone-boundary point k = (0, 0, 1.5): 2.61 mₑ in the ab plane and 170 along c, with a harmonic mean of 3.88. Their density-of-states mass, that of one band with both spins which would hold as many carriers as all their valleys do, is 3.61 mₑ. At the edge's own wavevector, the next band of its spin lies 1.09 eV higher. Among the states within 0.1 eV of the edge, that vertical distance falls to about 0.69 eV. The other spin's edge lies about 0.48 eV higher.", "The gap of these bands, 1.26 eV, is well under HSE06's, 4.67, but HSE06 can overstate the gaps of such compounds, so either may be the nearer.", "The remaining notes are on the crystal's structure and ground state.", "The magnetic order is undecided, since the lowest states are too close to rank with confidence.", "The gap depends on the order: in r²SCAN and on the same k-points, another state, with opposed spins and no net moment, has a gap that is 0.19 eV wider.", "A non-collinear magnetic order, of which none was calculated, is likely to be lower.", "In its magnetic order, a distortion shifts atoms by up to 0.02 Å, which is averaged out in the structure that is given.", "Without a U, the gap in r²SCAN of a compound with moments on an open d shell can be several times too narrow."]}, "run_times": {"this_property": ["r²SCAN single point with band energies, 4 runs (18 atoms, 200 k-points, spin-polarised): from 27 s (bands at 55 k-points) to 62 s (bands at 320 k-points) on 16 vCPUs (AMD EPYC), summing to 3.3 min.", "BoltzTraP2, band interpolation and Boltzmann transport (18 atoms, 7 bands, 313 irreducible k-points): 3 s on 4 vCPUs (AMD EPYC).", "Together these used 53 vCPU-minutes."]}}